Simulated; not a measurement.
{"formula": "Cr2Se2IBr", "space_group": "Pmm2", "property": "band gap", "method": {"name": "HSE06, without phonons or spin–orbit coupling", "program": "dft", "known_error": "In our tests on 44 magnetic insulators of 3d metals, HSE06 missed the measured gap, mostly an edge of absorption, by 0.7 eV on average, and was usually too wide."}, "notes": ["The least direct gap is taken within one spin.", "Spin–orbit coupling, which is left out, may narrow this gap.", "In our tests on 207 iodides, it took 0.2 eV off the gap in the median, and up to 0.5.", "HSE06 can hold up moments and open a false gap in a compound that is really a metal, as many with one d electron or a mixed valence are.", "HSE06 with spin–orbit coupling isn't set up here for magnets.", "Coordinates of k are in the reciprocal axes of the conventional cell.", "The remaining notes are on the crystal's structure and ground state.", "The ground state's two gaps alone don't show whether spin–orbit coupling has inverted the bands.", "r²SCAN+rVV10 can choose the wrong magnetic order, or give one to a crystal that really has none."], "caution": "The crystal's structure or ground state is in some doubt; see the notes after the results.", "structure": {"cell": {"a": 3.696, "b": 5.013, "c": 8.259}, "sites": [["Cr", "1a", 0, 0, 0], ["Cr", "1d", 0.5, 0.5, 0.2571], ["Se", "1b", 0, 0.5, 0.0497], ["Se", "1c", 0.5, 0, 0.2077], ["I", "1b", 0, 0.5, 0.4948], ["Br", "1c", 0.5, 0, 0.7902]], "relaxed_in": "r²SCAN+rVV10", "starting_structure": "a calculated one, made by putting other elements into a structure from the Materials Project or the Crystallography Open Database and relaxing it with the learned potential PET-OMat"}, "values": {"band_gap_eV": 0.96, "gap_type": "indirect", "valence_top_at": "Γ", "conduction_bottom_at": "zone-boundary point k = (0.5, 0, 0)", "least_direct_gap_eV": 1.05, "least_direct_gap_at": "Γ", "band_gap_with_spin_orbit_eV": null}, "ground_state": {"method": "r²SCAN+rVV10", "program": "dft", "energy_above_hull_meV_per_atom": 11, "band_gap_eV": 0.44, "band_gap_with_spin_orbit_eV": 0.28, "magnetic_order": "ferromagnetic", "kind_of_order_is_decided_in_this_method": false}, "notes_on_the_results": {"notes": ["Both edges belong to the majority spin.", "The remaining notes are on the crystal's structure and ground state.", "The magnetic order is undecided, since the lowest states are too close to rank with confidence.", "The gap depends on the order: in r²SCAN+rVV10 and on the same k-points, another state, with opposed spins and no net moment, has a gap that is 0.10 eV wider."]}, "run_times": {"this_property": ["HSE06 single point with band energies, 2 runs (6 atoms, 64 k-points, bands at 2 k-points, spin-polarised): 43 to 51 s each on 16 vCPUs (Intel Xeon).", "PBEsol+U single point, 6 runs (6 atoms, 16 k-points, spin-polarised): 6 to 10 s each on 4 vCPUs (Intel Xeon), summing to 54 s.", "PBEsol+U search for the lowest filling of the orbitals (6 atoms, 16 k-points, spin-polarised, light settings): 12 s on 4 vCPUs (Intel Xeon).", "Together these used 29 vCPU-minutes."]}}